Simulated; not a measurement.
{"formula": "CsIn4Cl5", "space_group": "C2/m", "property": "Bader charges", "method": {"name": "r²SCAN+rVV10, with Bader's analysis of the density", "program": "our DFT code", "known_error": "In our tests on over 100 crystals, our DFT code's and VASP's mean charges of an element differed by 0.01 e in the median, and by about 0.3 e at most, in perchlorates, where our DFT code's match a calculation with all the electrons."}, "notes": ["A Bader charge is not an oxidation state: in a salt it's usually smaller, and in an alloy it also counts how the atoms share the space.", "Our own script averages the atoms' charges, and gives any maximum of the density on a bond between two like atoms of a non-metal or metalloid to those atoms.", "The remaining notes are on the crystal's structure and ground state.", "The gap of a halide in r²SCAN+rVV10 is typically 25 to 35% too narrow, by our tests."], "values": {"mean_charges_e": {"Cs": 0.85, "In": 0.77, "Cl": -0.79}, "mean_basin_volumes_Å3": {"Cs": 39.0, "In": 31.4, "Cl": 33.6}}, "structure": {"cell": {"a": 15.002, "b": 4.653, "c": 10.791, "beta": 117.89}, "sites": [["Cs", "2a", 0, 0, 0], ["In", "4i", 0.199, 0, 0.7907], ["In", "4i", 0.4001, 0, 0.5953], ["Cl", "2c", 0, 0, 0.5], ["Cl", "4i", 0.2099, 0, 0.3313], ["Cl", "4i", 0.376, 0, 0.0936]], "relaxed_in": "r²SCAN+rVV10", "starting_structure": "a calculated one from the Alexandria database"}, "ground_state": {"method": "r²SCAN+rVV10", "program": "our DFT code", "energy_above_hull_meV_per_atom": 120, "magnetic_order": "none"}, "run_times": {"this_property": ["Our DFT code, r²SCAN+rVV10 single point with Bader charges (10 atoms, 120 k-points): 21 s on 16 vCPUs (Intel Xeon)."]}}